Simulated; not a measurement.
{"formula": "RbNa5P2", "space_group": "Immm", "property": "electric field gradients and quadrupole couplings", "method": {"name": "r²SCAN+rVV10", "program": "dft", "known_error": "In our tests on 74 crystals, 83 quadrupole couplings of various elements lay typically 10% from the measured ones, and within 25% four times in five, though small ones can be far off."}, "notes": ["The gradients are for atoms at rest. Vzz is the tensor's principal value of largest size. A coupling is the size of eQVzz/h, for the isotope's tabulated quadrupole moment Q (Stone, IAEA, INDC(NDS)-0833, 2021). A site's number counts its element's sites in the structure's order."], "caution": "The crystal's structure or ground state is in some doubt; see the notes after the results.", "values": {"sites": {"Rb": {"Vzz_1e21_V_per_m2": 7.36, "asymmetry": 0.07, "isotope": "87Rb", "quadrupole_coupling_size_MHz": 23.7, "highest_NQR_line_MHz": 11.9}, "Na1": {"Vzz_1e21_V_per_m2": -3.68, "asymmetry": 0.0, "Vzz_axis": "along c (towards a neighbouring P)", "isotope": "23Na", "quadrupole_coupling_size_MHz": 9.26, "highest_NQR_line_MHz": 4.63}, "Na2": {"Vzz_1e21_V_per_m2": 2.06, "asymmetry": 0.14, "Vzz_axis": "along c", "isotope": "23Na", "quadrupole_coupling_size_MHz": 5.17, "highest_NQR_line_MHz": 2.6}, "P": {"Vzz_1e21_V_per_m2": 2.42, "asymmetry": 0.5}}}, "structure": {"cell": {"a": 4.864, "b": 8.689, "c": 11.214}, "sites": [["Rb", "2a", 0, 0, 0], ["Na", "2d", 0.5, 0, 0.5], ["Na", "8l", 0, 0.1765, 0.3025], ["P", "4j", 0.5, 0, 0.2557]], "relaxed_in": "r²SCAN+rVV10", "starting_structure": "a calculated one from the Alexandria database"}, "ground_state": {"method": "r²SCAN+rVV10", "program": "dft", "energy_above_hull_meV_per_atom": 43, "magnetic_order": "none"}, "notes_on_the_results": {"notes": ["The remaining notes are on the crystal's structure and ground state.", "In r²SCAN+rVV10, a gap as narrow as this crystal's is often half the real one, or less."]}, "run_times": {"this_property": ["r²SCAN+rVV10 single point with electric field gradients (8 atoms, 192 k-points): 26 s on 4 vCPUs (Intel Xeon)."]}}